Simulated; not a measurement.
{"formula": "AgSb2Se4", "space_group": "C2/m", "property": "electric field gradients and quadrupole couplings", "method": {"name": "r²SCAN+rVV10", "program": "dft", "known_error": "In our tests on 74 crystals, 83 quadrupole couplings of various elements lay typically 10% from the measured ones, and within 25% four times in five, though small ones can be far off."}, "notes": ["The gradients are for atoms at rest. Vzz is the tensor's principal value of largest size. A coupling is the size of eQVzz/h, for the isotope's tabulated quadrupole moment Q (Stone, IAEA, INDC(NDS)-0833, 2021). A site's number counts its element's sites in the structure's order.", "Spin–orbit coupling is left out, which can move the gradients at and beside Sb. In our tests it moved some heavy elements' by next to nothing, and Bi's in Bi₂Se₃ by over half."], "caution": "Some of these results are doubtful; see the notes after them.", "values": {"sites": {"Ag": {"Vzz_1e21_V_per_m2": 4.18, "asymmetry": 0.3}, "Sb": {"Vzz_1e21_V_per_m2": 3.55, "asymmetry": 0.15, "Vzz_axis": "at 59° to its shortest bond (to Se)", "isotope": "121Sb", "quadrupole_coupling_size_MHz": 46.6, "highest_NQR_line_MHz": 13.9}, "Se1": {"Vzz_1e21_V_per_m2": -7.18, "asymmetry": 0.75}, "Se2": {"Vzz_1e21_V_per_m2": 8.52, "asymmetry": 0.64}}}, "structure": {"cell": {"a": 14.802, "b": 3.938, "c": 6.773, "beta": 114.29}, "sites": [["Ag", "2a", 0, 0, 0], ["Sb", "4i", 0.2596, 0, 0.2636], ["Se", "4i", 0.1234, 0, 0.4663], ["Se", "4i", 0.3781, 0, 0.028]], "relaxed_in": "r²SCAN+rVV10", "starting_structure": "a calculated one from the Alexandria database"}, "ground_state": {"method": "r²SCAN+rVV10", "program": "dft", "energy_above_hull_meV_per_atom": 35, "magnetic_order": "none"}, "notes_on_the_results": {"notes": ["By Löwdin's projections, Sb's p orbital along the axis of Vzz holds 0.81 electrons, and the two across it 0.84 each on average. These counts move charge from anions to cations, so they compare only between sites with like neighbours, and to about 0.03 electron. In our tests an imbalance of under 0.2 electron followed the gradient poorly.", "At Ag, Se1 and Se2, a coarser mesh of k-points may change the gradient by up to a quarter, or by 0.04 × 10²¹ V/m² where it is small."]}, "run_times": {"this_property": ["r²SCAN+rVV10 single point with electric field gradients, 2 runs (7 atoms): 17 s (1,024 k-points) and 26 s (2,160 k-points) on 16 vCPUs (AMD EPYC).", "r²SCAN+rVV10 single point (7 atoms, 512 k-points): 17 s on 16 vCPUs (AMD EPYC).", "Together these used 16 vCPU-minutes."]}}